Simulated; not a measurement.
{"formula": "Ba3Te2O9", "space_group": "P6_3/mmc", "property": "point defect", "of": {"defect": "Y on Ba's site", "site": ["Ba", "4f", "1/3", "2/3", 0.5608]}, "method": {"name": "HSE06 supercell at one k-point, with the atoms held where r²SCAN left them after a search in PBEsol, and corrected for its size", "program": "VASP 6.6.1, with our DFT code for the band gap and the permittivities, and pydefect 0.10.1 for the correction", "known_error": "Twenty donors' levels were 0.13 eV from measured ones on average, but the eight deeper than 0.1 eV were 0.3 off and the worst 1.2."}, "notes": ["VASP then ran HSE06 on three of the defect's structures and on the perfect cell, with the atoms held. Those are the states that were stable in r²SCAN or might become so, and the hybrid hasn't tested any other charge. The valence-band top is the perfect cell's highest level, moved by r²SCAN's step from its k-point to the true top, and the gap of 4.5 eV is HSE06's by our DFT code. These values leave out spin–orbit coupling, which hardly changes the ground state's gap.", "The remaining notes are on the crystal's structure and ground state.", "The gap in r²SCAN is typically 20 to 30% too narrow, by our tests."], "caution": "Some of these results are doubtful; see the notes after them.", "structure": {"cell": {"a": 5.88, "c": 14.359}, "sites": [["Ba", "2c", "1/3", "2/3", 0.25], ["Ba", "4f", "1/3", "2/3", 0.5608], ["Te", "4e", 0, 0, 0.1495], ["O", "6h", 0.8572, 0.7144, 0.25], ["O", "12k", 0.1634, 0.3268, 0.0911]], "relaxed_in": "r²SCAN", "starting_structure": "a measured one from the Crystallography Open Database"}, "values": {"host_band_gap_eV": 4.49, "stable_charges": null, "transition_levels": [{"charges": "+1/-1", "above_valence_band_eV": null, "below_conduction_band_eV": null}]}, "ground_state": {"method": "r²SCAN", "program": "our DFT code", "energy_above_hull_meV_per_atom": 0, "magnetic_order": "none"}, "notes_on_the_results": {"notes": ["Charges from +1 to −1 were calculated, in a supercell of 84 atoms whose images lie 10.2 Å apart. There, at one mean-value k-point, away from Γ, VASP relaxed ten defect structures with PBEsol, and then, with r²SCAN, the best at each charge that the defect held. A relaxation stops, often at its first step in the second functional, once it is predicted to gain under 4 meV more in the first or 8 meV in the second, and that gain is counted. One that runs out of steps may have up to 50 meV left. The size correction (after Kumagai and Oba) uses a static permittivity of 15.2 to 17.3 by axis. Of two sites it is on the one that is lowest at a charge of +1, by 0.04 eV in PBEsol. Its other charges were started only there, and on another site its levels may differ.", "As the Fermi level rises through the gap, the defect's charge seems to go from +1 to −1. (+1/−1) isn't settled: at a charge of 0, the study in r²SCAN, with self-interaction taken out, traps its electron, and the hybrid binds it less than that study does, and by under 0.6 eV if at all, on a structure from that study. Whatever that state's energy, the charges +1 and −1 cross 3.38 eV above the valence-band top and 1.11 eV below the conduction-band bottom, so the donor level is at least that deep. The charge of −1 may not be stable at all, since the state at a charge of 0 may lie lower.", "Counting from the valence-band top, the study from r²SCAN's energies, in the same gap, has (+1/0) at 3.32 eV; (0/−1) unsettled at 3.53 eV. That study's energy at a charge of 0 isn't plain r²SCAN's, whose self-interaction tends to spread a carrier. The trapped electron's energy is taken from its orbital, as calculated in the same structure without that carrier. Not all of that study's levels are settled.", "At a charge of +1, it has 6 O at 2.18 to 2.50 Å, where Ba had 12 O at 2.78 to 3.34 Å (of which 6 O are now 3.50 to 4.07 Å away), and lies 0.7 Å off the site. At a charge of −1, it has 6 O at 2.10 to 2.55 Å, where Ba had 12 O at 2.78 to 3.34 Å (of which 6 O are now 3.20 to 3.82 Å away), and lies 0.5 Å off the site.", "With self-interaction taken out, the study in r²SCAN traps an electron 1.18 eV from the conduction-band bottom, at a charge of 0. Methods can differ by half an eV or more on such a carrier, even on one structure.", "These further numbers aren't settled. A state at a charge of 0 isn't counted, since a carrier is bound less than in r²SCAN with its self-interaction taken out. If it is counted, then by HSE06's own states, at +1, 0 and −1, the metastable (+1/0) lies 0.58 eV below the conduction-band bottom.", "This Y has its usual valence at a charge of +1, so at −1 the last electrons may be trapped on the host's atoms beside it. Places off the site weren't searched at a charge of +1, and so small an ion may lie lower at one. Only the nearest neighbours are listed, so longer bonds may be left out.", "HSE06 often makes so wide a gap too narrow, by a few tenths of an eV or, in the widest, by over 2 eV, so levels may lie further from one edge or both than is given, and one just inside the true gap may be missed."]}, "run_times": {"this_property": ["Our DFT code, HSE06 single point with band energies (28 atoms, 32 k-points, bands at 1 k-point): 1.8 min on 16 vCPUs (AMD EPYC).", "Our DFT code, r²SCAN single point with band energies (28 atoms, 50 k-points, bands at 4 k-points): 19 s on 4 vCPUs (AMD EPYC).", "Our DFT code, r²SCAN DFPT Γ-point phonons, permittivity and Born charges with their ground state (28 atoms, 32 k-points, further k-points of its own for the field's response): 91 s on 16 vCPUs (AMD EPYC).", "pydefect, finite-size charge corrections, 19 runs: 2 to 6 s each on 4 vCPUs, summing to 54 s.", "Its runs, timed or not, include those on the perfect crystal, and the semilocal search for the defect's structures."]}}